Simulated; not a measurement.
{"material": "amorphous Ga₃₇Mg₂₉In₂₈Sn₆ oxide", "family": "amorphous oxide semiconductors", "design": {"base": "Ga", "second": "Sn", "second_percent": 6, "third": "In", "third_percent": 28, "fourth": "Mg", "fourth_percent": 29}, "nominal_atomic_percent": {"Ga": 15.51, "In": 11.74, "Mg": 12.16, "O": 58.07, "Sn": 2.52}, "method": "One cell of this glass, which learned potentials quenched from the melt and DFT then relaxed. One cell's values scatter about the glass's. Springs kept the hot anions from pairing. So fast a quench leaves more disorder than a real glass has, and the composition may really crystallise or unmix. VASP then calculated the cells in r²SCAN+rVV10 at one k-point, without spin. A learned potential proposes how the ions follow a strain or a field, and directions in which it slides are pinned. That can leave one cell's modulus a fifth too high. The moduli are Voigt's averages, an upper bound. Neighbours are counted within 1.32 times the cation's usual distance to its three nearest anions, and their means are over the cations. The mean bond length averages each kind of bond's median. The formation energy is from the elements' crystals and molecules, with no correction. The electrons' responses are plain r²SCAN's. The spectrum is of independent electrons on a finer mesh, with the empty bands raised by HSE06's shift. Tauc's line is fitted where α is 30,000 to 200,000 per cm, and no gap is given where it ends well below the cells' lowest transitions. The index is at 633 nm, from ε∞ in a finite field, with that spectrum's dispersion.", "check_against_measurements": {"summary": "Against measurements on dense films and bulk glasses of oxides and oxynitrides, this method's mean error, and its root-mean-square error in a change, were: density 1% low and 5% (45 cases); Young's modulus 18% low and 21% (29 cases); index 1% high and 3% (34 cases); dielectric constant κ 3% low and 37% (76 cases); Tauc gap 13% low and 23% (31 cases, and 1 with no value). Over amorphous materials of all sorts, they were 1% high and 2% for 50 bond lengths, and 1% high and 13% for 53 coordination numbers. No formation energy or thermal conductivity was compared.", "properties": {"density": {"bar": "met", "least_change_taken_as_resolved": "12%"}, "Young's modulus": {"bar": "missed, with an error in a change of 21% (23% among films), against a bar of 11% and 64% for predicting no change", "least_change_taken_as_resolved": "26%"}, "refractive index": {"bar": "missed, with an error in a change of 4.1% among films, against a bar of 3.5% and 19% for predicting no change", "least_change_taken_as_resolved": "7%"}, "dielectric constant κ": {"bar": "missed, with an error in a change of 37% (45% among films), against a bar of 15% and 90% for predicting no change", "least_change_taken_as_resolved": "57%"}, "mean bond length": {"bar": "missed, with an error in a change of 2.7% among films, against a bar of 2% and 22% for predicting no change", "least_change_taken_as_resolved": "4%"}, "mean coordination number": {"bar": "missed, with an error in a change of 13% (15% among films), against a bar of 10% and 69% for predicting no change", "least_change_taken_as_resolved": "17%"}}}, "atoms_in_the_cell": {"Ga": 15, "In": 11, "Mg": 12, "O": 57, "Sn": 3}, "density_g_per_cm3": 5.225, "youngs_modulus_gpa": 106.683, "mean_coordination": 4.902, "mean_bond_length_angstrom": 2.021, "formation_energy_ev_per_atom": -2.121, "static_dielectric_constant": 13.596, "refractive_index": 1.918, "bulk_modulus_gpa": 102.21, "shear_modulus_gpa": 40.226, "electronic_dielectric_constant": 3.531, "hse06_gap_between_levels_at_gamma_ev": 2.689, "failures": [], "structure_from_the_learned_potential": {"cubic_cell_side_angstrom": 10.74, "positions_angstrom": {"Ga": [[4.702, 1.009, 5.6], [0.974, 6.77, 0.396], [2.9, 8.062, 7.119], [6.792, 9.123, 9.076], [8.165, 9.086, 4.198], [10.573, 9.307, 6.593], [5.62, 8.921, 6.232], [2.996, 5.723, 5.111], [0.558, 5.648, 2.959], [1.69, 0.013, 1.926], [5.566, 0.866, 0.206], [9.555, 1.786, 9.675], [9.183, 3.729, 7.524], [3.57, 3.229, 7.77], [4.587, 10.466, 2.512]], "In": [[6.45, 3.091, 9.227], [1.093, 9.787, 9.66], [5.704, 6.485, 4.213], [9.498, 9.865, 1.248], [1.126, 5.036, 7.893], [6.185, 3.764, 5.832], [7.997, 0.798, 6.709], [6.955, 6.124, 9.625], [8.843, 4.075, 4.346], [5.71, 4.053, 1.768], [8.625, 6.716, 6.478]], "Mg": [[3.853, 0.276, 8.567], [6.634, 8.646, 1.082], [9.407, 7.803, 9.608], [10.298, 0.825, 4.325], [1.396, 3.069, 4.718], [2.361, 10.252, 5.012], [1.223, 1.647, 7.183], [10.334, 2.371, 1.759], [3.715, 5.17, 10.554], [9.769, 4.863, 10.535], [8.358, 6.529, 2.108], [3.99, 8.616, 10.369]], "O": [[5.23, 4.015, 7.679], [1.113, 7.341, 2.483], [6.462, 5.925, 2.37], [8.368, 2.965, 6.082], [9.344, 8.389, 5.479], [10.03, 5.174, 6.684], [8.072, 0.189, 4.482], [4.658, 7.528, 6.804], [6.815, 9.808, 7.332], [2.004, 3.552, 6.687], [6.163, 1.739, 6.313], [6.533, 2.29, 0.966], [8.234, 8.497, 2.451], [3.546, 1.506, 7.015], [4.647, 2.008, 9.592], [4.734, 8.661, 1.755], [0.182, 10.308, 2.857], [6.567, 8.321, 4.759], [10.055, 0.347, 6.416], [0.254, 6.045, 9.451], [7.919, 1.596, 8.742], [4.205, 10.018, 5.787], [5.777, 7.769, 10.035], [2.114, 1.033, 9.27], [10.719, 8.33, 0.221], [2.95, 9.081, 8.68], [9.527, 5.775, 3.458], [1.459, 1.787, 1.438], [5.67, 4.741, 10.417], [5.196, 1.001, 3.772], [8.553, 6.342, 0.203], [10.375, 2.808, 3.747], [8.037, 9.189, 10.444], [2.695, 3.951, 9.318], [7.896, 7.425, 8.257], [3.673, 3.806, 1.233], [8.915, 1.028, 2.091], [6.359, 10.556, 1.725], [2.323, 9.481, 0.711], [0.462, 5.133, 1.197], [1.684, 4.879, 4.154], [9.467, 3.063, 0.199], [2.339, 6.309, 6.754], [3.948, 0.865, 1.146], [6.987, 3.241, 3.554], [3.66, 7.103, 3.974], [8.036, 4.462, 8.752], [10.507, 8.821, 8.309], [1.455, 1.198, 5.149], [5.335, 10.235, 9.721], [2.91, 9.939, 3.196], [10.329, 0.318, 10.417], [7.336, 5.505, 5.36], [4.592, 4.764, 4.861], [10.517, 2.7, 8.256], [1.573, 8.951, 6.117], [2.901, 6.888, 0.372]], "Sn": [[2.865, 2.305, 0.071], [2.934, 7.983, 2.284], [7.153, 1.316, 2.877]]}}, "structure_relaxed_by_dft": {"cubic_cell_side_angstrom": 10.713, "positions_angstrom": {"Ga": [[4.684, 1.0, 5.572], [0.945, 6.743, 0.417], [2.916, 8.023, 7.087], [6.771, 9.087, 9.03], [8.163, 9.066, 4.163], [10.554, 9.277, 6.559], [5.622, 8.887, 6.191], [2.99, 5.68, 5.124], [0.531, 5.651, 2.986], [1.661, 10.712, 1.912], [5.55, 0.85, 0.186], [9.545, 1.778, 9.639], [9.155, 3.727, 7.505], [3.581, 3.185, 7.782], [4.572, 10.436, 2.498]], "In": [[6.441, 3.073, 9.254], [1.087, 9.739, 9.62], [5.684, 6.462, 4.201], [9.455, 9.85, 1.227], [1.122, 4.989, 7.896], [6.161, 3.752, 5.837], [7.983, 0.801, 6.689], [6.905, 6.102, 9.586], [8.81, 4.069, 4.341], [5.675, 4.043, 1.777], [8.607, 6.705, 6.457]], "Mg": [[3.827, 0.256, 8.54], [6.614, 8.611, 1.068], [9.368, 7.774, 9.583], [10.271, 0.83, 4.305], [1.401, 3.058, 4.708], [2.355, 10.216, 4.982], [1.229, 1.627, 7.158], [10.309, 2.419, 1.76], [3.69, 5.149, 10.54], [9.711, 4.861, 10.492], [8.326, 6.511, 2.098], [3.972, 8.585, 10.344]], "O": [[5.231, 4.012, 7.69], [1.098, 7.333, 2.478], [6.436, 5.916, 2.357], [8.348, 2.947, 6.062], [9.332, 8.36, 5.442], [10.011, 5.168, 6.663], [8.058, 0.201, 4.461], [4.679, 7.472, 6.774], [6.811, 9.789, 7.287], [2.014, 3.53, 6.666], [6.143, 1.728, 6.298], [6.516, 2.299, 0.906], [8.208, 8.474, 2.417], [3.521, 1.471, 6.986], [4.598, 2.005, 9.539], [4.724, 8.631, 1.747], [0.155, 10.264, 2.857], [6.553, 8.304, 4.705], [10.044, 0.355, 6.398], [0.239, 6.025, 9.431], [7.897, 1.583, 8.716], [4.193, 9.966, 5.739], [5.746, 7.746, 10.017], [2.089, 1.021, 9.229], [10.678, 8.314, 0.218], [2.948, 9.043, 8.65], [9.47, 5.79, 3.482], [1.434, 1.78, 1.43], [5.634, 4.725, 10.408], [5.18, 1.008, 3.747], [8.507, 6.339, 0.194], [10.35, 2.811, 3.743], [8.009, 9.181, 10.406], [2.662, 3.938, 9.311], [7.86, 7.41, 8.23], [3.645, 3.782, 1.245], [8.905, 1.052, 2.072], [6.349, 10.532, 1.705], [2.321, 9.452, 0.69], [0.405, 5.102, 1.223], [1.674, 4.861, 4.149], [9.44, 3.061, 0.186], [2.328, 6.276, 6.763], [3.93, 0.863, 1.132], [6.968, 3.236, 3.523], [3.643, 7.069, 3.97], [8.018, 4.45, 8.753], [10.474, 8.774, 8.275], [1.457, 1.185, 5.111], [5.303, 10.198, 9.676], [2.889, 9.902, 3.175], [10.308, 0.301, 10.37], [7.301, 5.493, 5.366], [4.578, 4.716, 4.835], [10.513, 2.705, 8.227], [1.584, 8.909, 6.084], [2.883, 6.857, 0.383]], "Sn": [[2.84, 2.292, 0.067], [2.929, 7.952, 2.284], [7.141, 1.316, 2.856]]}}, "run_times": ["melt and quench on the learned potential PET-MAD-S 1.6, 6 runs (98 to 100 atoms): 1,913 to 3,875 s each on 16 vCPUs (AMD EPYC, Intel Xeon).", "r²SCAN+rVV10 relaxation in VASP, 6 runs (98 to 100 atoms): 2,671 to 5,003 s each on 16 vCPUs (AMD EPYC, Intel Xeon).", "r²SCAN response to a field in VASP, 4 runs (98 to 100 atoms): 1,579 to 2,503 s each on 16 vCPUs (AMD EPYC, Intel Xeon).", "r²SCAN+rVV10 force constants in VASP, 4 runs (98 to 100 atoms): 1,246 to 1,952 s each on 16 vCPUs (AMD EPYC, Intel Xeon).", "r²SCAN+rVV10 elastic constants in VASP, 6 runs (98 to 100 atoms): 1,739 to 2,722 s each on 16 vCPUs (AMD EPYC, Intel Xeon).", "HSE06 levels in VASP, 4 runs (98 to 100 atoms): 179 to 387 s each on 16 vCPUs (AMD EPYC, Intel Xeon).", "r²SCAN optical spectrum in VASP, 4 runs (98 to 100 atoms): 1,092 to 1,839 s each on 16 vCPUs (AMD EPYC, Intel Xeon)."]}